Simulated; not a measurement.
{"formula": "NH4La(SO4)2", "space_group": "P2_1/m", "property": "Seebeck coefficient against doping and temperature", "of": {"carriers": "electrons"}, "method": {"name": "Boltzmann equation at a constant relaxation time, on HSE06's bands with spin–orbit coupling", "program": "The DFT code and BoltzTraP2 26.3.1", "known_error": "In our only tests with gaps over 1 eV in r²SCAN, on three oxides and TiCoSb, whose gaps reach 2.2 eV, it fell short of all 14 measured coefficients, typically by a third. Our tests had bands that were fitted to HSE06's levels at fewer k-points. Our checks add no k-points between the lines that a note describes, so a value can occasionally be off by several times what they show, above all where many bands cross near an edge, as in a supercell."}, "notes": ["Each mass is that of one parabolic band with as many electrons and the same conductivity or Seebeck coefficient.", "The values without an axis are for grains of all orientations side by side. In so low a symmetry the axes are the conductivity's principal ones, which are found anew at each doping and temperature.", "While one sign of carrier conducts, the coefficient depends on how the relaxation time changes with energy, and not on its length. The second set of values has scattering in proportion to the density of states, which in doped crystals missed measurements by more, nearly always falling short, and sometimes had the wrong sign.", "Doping only moves the Fermi level in the static crystal's bands, which is crude at 10²¹ per cm³. Phonon drag and polarons are left out, and whether the crystal can be so doped or so heated isn't calculated.", "The remaining notes are on the crystal's structure and ground state.", "The gap in r²SCAN is typically 20 to 30% too narrow, by our tests."], "caution": "Some of these results are doubtful; see the notes after them.", "values": {"net_doping_per_cm3": [1e+18, 1e+19, 1e+20, 1e+21], "seebeck_coefficient_microvolt_per_K": {"300 K": [-524, -331, -175, -83], "600 K": [-700, -502, -310, -141], "900 K": [-780, -582, -385, -194]}, "seebeck_coefficient_with_scattering_by_density_of_states_microvolt_per_K": {"300 K": [-432, -238, -63, 53], "600 K": [-590, -392, -198, -22], "900 K": [-686, -488, -290, -98]}, "seebeck_coefficient_by_axis_microvolt_per_K": {"best conducting": {"300 K": [-539, -346, -188, -84], "600 K": [-710, -512, -319, -147], "900 K": [-787, -589, -392, -201]}, "second": {"300 K": [-523, -330, -172, -80], "600 K": [-694, -497, -304, -136], "900 K": [-773, -575, -378, -187]}, "third": {"300 K": [-486, -292, -135, -88], "600 K": [-676, -479, -288, -129], "900 K": [-766, -568, -371, -184]}}, "conductivity_over_relaxation_time_1e18_per_ohm_m_s": {"300 K": [0.021, 0.21, 1.7, 8.0], "600 K": [0.0068, 0.067, 0.63, 4.3], "900 K": [0.0029, 0.029, 0.28, 2.3]}, "conductivity_over_relaxation_time_by_axis_1e18_per_ohm_m_s": {"best conducting": {"300 K": [0.031, 0.3, 2.6, 14], "600 K": [0.011, 0.11, 1.0, 7.2], "900 K": [0.0048, 0.048, 0.47, 3.9]}, "second": {"300 K": [0.021, 0.2, 1.6, 7.7], "600 K": [0.0064, 0.064, 0.6, 4.0], "900 K": [0.0026, 0.026, 0.26, 2.1]}, "third": {"300 K": [0.012, 0.12, 0.77, 2.7], "600 K": [0.003, 0.029, 0.27, 1.6], "900 K": [0.0012, 0.011, 0.11, 0.87]}}, "fermi_level_above_the_conduction_band_bottom_eV": {"300 K": [-0.09, -0.03, 0.04, 0.13], "600 K": [-0.29, -0.18, -0.05, 0.07], "900 K": [-0.55, -0.37, -0.19, -0.01]}, "conductivity_mass_in_electron_masses": {"300 K": [1.3, 1.4, 1.7, 3.5], "600 K": [4.2, 4.2, 4.5, 6.6], "900 K": [9.9, 9.9, 10, 12]}, "seebeck_mass_in_electron_masses": {"300 K": [1.3, 1.3, 1.7, 2.9], "600 K": [2.5, 2.5, 2.6, 2.8], "900 K": [3.1, 3.1, 3.1, 3.1]}, "highest_power_factor_over_relaxation_time_1e10_W_per_m_K2_s": {"300 K": 6.6, "600 K": 9.1, "900 K": 8.7}, "doping_at_that_power_factor_per_cm3": {"300 K": 5e+20, "600 K": 6e+20, "900 K": 1e+21}, "seebeck_coefficient_at_that_power_factor_microvolt_per_K": {"300 K": -115, "600 K": -180, "900 K": -194}, "gap_of_these_bands_eV": 7.5}, "structure": {"cell": {"a": 7.118, "b": 5.442, "c": 9.283, "beta": 98.46}, "sites": [["N", "2e", 0.1899, 0.25, 0.2043], ["H", "2e", 0.182, 0.25, 0.3134], ["H", "2e", 0.3306, 0.25, 0.1886], ["H", "4f", 0.1221, 0.0982, 0.1571], ["La", "2e", 0.2992, 0.25, 0.726], ["S", "2e", 0.6943, 0.25, 0.0702], ["S", "2e", 0.7768, 0.25, 0.5675], ["O", "2e", 0.566, 0.25, 0.9316], ["O", "2e", 0.5866, 0.25, 0.1972], ["O", "2e", 0.5962, 0.25, 0.6276], ["O", "2e", 0.9364, 0.25, 0.6894], ["O", "4f", 0.1852, 0.5268, 0.9178], ["O", "4f", 0.2127, 0.5267, 0.521]], "relaxed_in": "r²SCAN", "starting_structure": "a calculated one from the Materials Project"}, "ground_state": {"method": "r²SCAN", "program": "dft", "energy_above_hull_meV_per_atom": 0, "magnetic_order": "none"}, "notes_on_the_results": {"notes": ["HSE06's levels were calculated at every k-point. A rough fit to them, from r²SCAN's bands, served only to choose the first of those k-points.", "The bands have a gap of 7.50 eV, against a gap of 5.26 eV in r²SCAN with spin–orbit coupling. HSE06 places f bands only roughly, so these results would be unreliable if the narrow f bands of La lay near a band edge, which this calculation doesn't tell.", "Within 0.3 eV of their bottom, the conduction bands have minima at Γ (one valley), at a point near k = (0.5, 0.32, 0) (2 valleys, 0.13 eV higher), at the zone-boundary point k = (0.5, 0.5, −0.5) (one valley, 0.16 eV higher), at the zone-boundary point k = (0.5, 0, 0) (one valley, 0.21 eV higher) and further off at other points. Here k is in the reciprocal axes of the conventional cell. Valleys with a barrier of under 15 meV between them count as one. Where two bands cross, the interpolation can make the crossing look like a valley.", "The sums count the calculated bands' states within 1.2 eV of the band edges, with BoltzTraP2's limit on the Fermi function's argument (fd._FD_XMAX) set to 60. For the second set, our script finds the mean squared velocity at each energy in bins of 0.005 meV, on up to eight randomly shifted k-meshes.", "BoltzTraP2 interpolated the bands from 229 k-points that symmetry leaves distinct, and misses further points near the edges by about 1 meV. The crystal's lattice planes lie up to 9.2 Å apart, so each k-point near a band edge was put on a line of 12 across the zone, at right angles to those planes. As a check, the sums were repeated with lines of half as many, and with a Fourier series that is smoother from one line to the next, each time with other random shifts. That changes the given tables of Seebeck coefficients and conductivities by 2% or less, with a coefficient's size taken as at least 86 μV/K and at most 500.", "The highest power factor is sought among the dopings of 10¹⁷ to 10²¹ per cm³ that give the coefficient the carriers' own sign, and leave the Fermi level within 0.5 eV of the gap. At 900 K it is still rising at one of those limits."]}, "run_times": {"this_property": ["r²SCAN+SOC single point with band energies, 4 runs (32 atoms, 36 k-points): from 17 s (bands at 6 k-points) to 53 s (bands at 39 k-points) on 16 vCPUs (AMD EPYC), summing to 2.4 min.", "Gaussian-process model of a hybrid's correction to the bands, 4 runs: 1 to 2 s each on 4 vCPUs (AMD EPYC), summing to 7 s.", "HSE06+SOC single point with band energies, 4 runs (32 atoms, 12 k-points, light settings): from 77 s (bands at 9 k-points) to 97 s (bands at 12 k-points) on 32 vCPUs (AMD EPYC), summing to 5.8 min.", "HSE06+SOC single point with band energies, 5 runs (32 atoms, 12 k-points, light settings): from 4.4 min (bands at 50 k-points) to 22 min (bands at 56 k-points) on 32 vCPUs, summing to 70 min.", "BoltzTraP2, band interpolation and Boltzmann transport, 3 runs (32 atoms, 30 bands): from 50 s (118 irreducible k-points) to 55 s (229 irreducible k-points) on 4 vCPUs (Intel Xeon), summing to 2.6 min.", "BoltzTraP2, band interpolation and search for valleys (32 atoms, 30 bands, 53 irreducible k-points): 3 s on 4 vCPUs (Intel Xeon).", "Together these used 41 vCPU-hours."]}}